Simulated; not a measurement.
{"formula": "CaBeSbH", "space_group": "P3m1", "property": "refractive index and optical absorption", "method": {"name": "r²SCAN by independent particles, moved to HSE06's gap, without excitons, local fields, phonons or spin–orbit coupling", "program": "our DFT code", "known_error": "In our tests on 54 crystals with direct gaps over 1.2 eV, it missed the refractive index measured below the gap by 3% on average, while Abbe numbers were about a quarter too high, and absorption near the edge was often only half the measured."}, "notes": ["The onsets share the error of HSE06's gap. In our tests on 150 semiconductors to which it gave 1 to 4 eV, HSE06 missed the measured gap by 0.3 eV on average, and was up to about 1 eV too narrow in ionic ones.", "The remaining notes are on the crystal's structure and ground state.", "The gap in r²SCAN is typically 20 to 30% too narrow, by our tests.", "With spin–orbit coupling a gap in r²SCAN is usually too narrow, so it needn't be nearer the real one than the gap without."], "caution": "Some of these results are doubtful; see the notes after them.", "structure": {"cell": {"a": 4.119, "c": 4.714}, "sites": [["Ca", "1a", 0, 0, 0], ["Be", "1b", "1/3", "2/3", 0.382], ["Sb", "1c", "2/3", "1/3", 0.5245], ["H", "1b", "1/3", "2/3", 0.0745]], "relaxed_in": "r²SCAN", "starting_structure": "a calculated one, made by putting other elements into a structure from the Materials Project or the Crystallography Open Database and relaxing it with the learned potential PET-OMat"}, "values": {"refractive_index_at_long_wavelengths": 2.95, "electronic_permittivity": 8.68, "refractive_index_at_589_nm": 3.32, "refractive_index_at_589_nm_by_polarisation": {"across c": 3.44, "along c": 3.08}, "birefringence_at_long_wavelengths": 0.247, "birefringence_at_589_nm": 0.357, "abbe_number": null, "onset_of_direct_absorption_at_1_per_μm_eV": 2.51, "onset_above_band_gap_eV": 0.64, "onset_of_direct_absorption_at_10_per_μm_eV": 2.96, "direct_absorption_at_589_nm_per_μm": 0, "efficiency_of_an_ideal_solar_cell_0.5_μm_thick_by_direct_absorption_percent": 8.5}, "ground_state": {"method": "r²SCAN", "program": "our DFT code", "energy_above_hull_meV_per_atom": 0, "magnetic_order": "none"}, "repeats": [{"of": "an absorption spectrum", "report": ["Where the record gives no value, any figure that this repeat has for it isn't a value either.", "Optical spectrum by independent particles, in VASP with r²SCAN, on the structure that r²SCAN relaxed in our DFT code, without excitons, local fields, phonons or spin–orbit coupling. It takes from our DFT code what the highest bands add to ε₁. VASP's own direct gap at our DFT code's k-point is 2.07 eV, against 2.06 in our DFT code. VASP's spectrum is moved to the first run's gaps in HSE06, which weren't repeated here. VASP's usual k-meshes left some of the spectrum's values unsettled, so they are all from a denser run.", "It gives: Kane energy of the transition across the least direct gap, 5.05 eV; photon energy at which absorption reaches 1 per μm, 2.55 eV; height of the onset of absorption above the band gap, 0.68 eV; absorption coefficient at 589 nm, 0.00 per μm; spread of the onset of absorption between polarisations, 0.05 eV; refractive index at 589 nm, 3.31; birefringence at 589 nm, 0.348; electronic permittivity by independent particles, 8.66; long-wave birefringence by independent particles, 0.243; limiting solar efficiency of a film 500 nm thick, 8.1%."]}], "notes_on_the_results": {"notes": ["Every transition is moved up by 0.44 eV, which makes the least direct gap 2.50 eV, as in HSE06. The band gap in HSE06 is 1.87 eV, and without phonons nothing is absorbed between the two.", "The transition across r²SCAN's least direct gap, at A, is allowed: its Kane energy 2|p|²/m is 5.05 eV, as a mean over polarisations (6.7 across c and 1.8 along c). Several states lie at each end, and the Kane energy is summed over those at one end.", "The polarisations' onsets lie close together: their spread, from where one reaches 1 per μm to where all do, is 0.05 eV.", "Up to 10 eV, the mean ε₂, smoothed by 0.1 eV, has a peak of 20 at 3.8 eV.", "The mean index rises by 0.4852 from 656 to 486 nm, for an Abbe number of 4.8, which doesn't count, since the crystal absorbs at or near those wavelengths.", "Sunlight (AM1.5G) offers 17.8 mA/cm² above the band gap of 1.87 eV, of which a film 500 nm thick on a mirror, with no reflection at its front, absorbs 6.0 by direct transitions. With only the radiative loss of a perfect absorber with that gap, a film's efficiency would be 8.5%. With so indirect a gap a real film also absorbs with a phonon's help, as silicon does, and could be far more efficient.", "Spin–orbit coupling, which is left out, narrows the least direct gap by 0.22 eV, and may move the onsets by as much."]}, "run_times": {"this_property": ["Our DFT code, HSE06 single point with band energies (4 atoms, 144 k-points, bands at 1 k-point): 9 s on 16 vCPUs (Intel Xeon).", "Our DFT code, r²SCAN single point with independent-particle optics (4 atoms, 288 k-points, 34 bands, k·p interpolation between the k-points): 20 s on 4 vCPUs (Intel Xeon).", "Our DFT code, r²SCAN single point with independent-particle optics (4 atoms, 288 k-points, 1 k-point for the optics, 12 empty bands): 8 s on 4 vCPUs (Intel Xeon).", "Together these used 4.3 vCPU-minutes."]}}